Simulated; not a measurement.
{"formula": "CoV2Se4", "space_group": "C2/m", "property": "electric field gradients and quadrupole couplings", "method": {"name": "r²SCAN", "program": "dft", "known_error": "In our tests on 74 crystals, none a known magnet or with a U, 83 quadrupole couplings lay typically 10% from the measured ones, but small ones can be far off, and in four salts with nearly degenerate d orbitals Fe's Mössbauer splittings were mostly 1.6 to 3 times too large."}, "notes": ["The gradients are for atoms at rest. Vzz is the tensor's principal value of largest size. A coupling is the size of eQVzz/h, for the isotope's tabulated quadrupole moment Q (Stone, IAEA, INDC(NDS)-0833, 2021). A site's number counts its element's sites in the structure's order.", "The gradients are those of the magnetic state, whose order, uneven filling of the orbitals or slight distortion can give a site a gradient or an asymmetry that the structure's symmetry forbids. Where it makes a site's atoms differ, the largest is given. An NQR line leaves out the hyperfine field of that order, which would split it.", "The remaining notes are on the crystal's structure and ground state.", "r²SCAN's large moments can open a gap in a chalcogenide or pnictide of Fe, Co or Ni that is really a metal, as FeSe is, though a real gap may also be over twice as wide.", "r²SCAN can choose the wrong magnetic order, or give one to a crystal that really has none."], "caution": "The crystal's structure or ground state is in some doubt; see the notes after the results.", "values": {"sites": {"Co": {"Vzz_1e21_V_per_m2": 5.5, "asymmetry": 0.5, "isotope": "59Co", "quadrupole_coupling_size_MHz": 55.9, "highest_NQR_line_MHz": 11.7}, "V": {"Vzz_1e21_V_per_m2": 2.84, "asymmetry": 0.44, "Vzz_axis": "towards a neighbouring Se", "isotope": "51V", "quadrupole_coupling_size_MHz": 3.57, "highest_NQR_line_MHz": 0.749}, "Se1": {"Vzz_1e21_V_per_m2": 5.33, "asymmetry": 0.21}, "Se2": {"Vzz_1e21_V_per_m2": -6.11, "asymmetry": 0.29}}}, "structure": {"cell": {"a": 13.133, "b": 3.644, "c": 6.221, "beta": 117.33}, "sites": [["Co", "2a", 0, 0, 0], ["V", "4i", 0.2549, 0, 0.2926], ["Se", "4i", 0.115, 0, 0.4517], ["Se", "4i", 0.3645, 0, 0.0247]], "relaxed_in": "r²SCAN", "starting_structure": "a calculated one from the Materials Project"}, "ground_state": {"method": "r²SCAN", "program": "dft", "energy_above_hull_meV_per_atom": 19, "magnetic_order": "antiferromagnetic", "kind_of_order_is_decided_in_this_method": false}, "notes_on_the_results": {"notes": ["By Löwdin's projections, V's d orbitals hold 3.76 electrons, and dxy + dx²−y² − (dxz + dyz)/2 − dz² is +0.20, with z along the axis of Vzz. These counts move charge from anions to cations, so they compare only between sites with like neighbours, and to about 0.03 electron. A positive imbalance makes Vzz more positive, but uneven p orbitals, which aren't counted, often outweigh it.", "The remaining notes are on the crystal's structure and ground state.", "The magnetic order is undecided, since the lowest states are too close to rank with confidence."]}, "run_times": {"this_property": ["r²SCAN single point with electric field gradients (14 atoms, 384 k-points, spin-polarised): 88 s on 16 vCPUs (AMD EPYC).", "r²SCAN single point (14 atoms, 384 k-points, spin-polarised): 98 s on 16 vCPUs (AMD EPYC).", "Together these used 50 vCPU-minutes."]}}